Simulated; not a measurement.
{"material": "amorphous P₀.₈Sc₀.₂O₂.₃ on InP", "family": "amorphous insulators on silicon, germanium and other cubic channels", "design": {"channel": "InP", "host": "P", "guest": "Sc", "share": 0.2, "nitrogen": 0}, "what": "one periodic stack of amorphous P₀.₈Sc₀.₂O₂.₃ and InP(001), with two interfaces", "formula": "In48Sc9O118P77", "method": "A stack is periodic, with two abrupt interfaces on InP(001), and has no native oxide, interlayer, hydrogen or fixed charge. Both of the channel's faces end in In. The insulator has just enough extra anions to take the electrons of the faces' cut bonds. The insulator was melted and quenched between the faces by the learned potential PET-MAD, with every mass set to 25 u, under restraints that keep the channel whole, its back bonds free of anions, the anions apart and the film unpolarised. Then r²SCAN relaxed it for up to about eight steps at one k-point, with the channel's inner planes held, and lined up the two sides by the potentials at their atoms. The insulator's edges are medians over 5 cells of the glass alone, which PET-MAD quenched and r²SCAN relaxed. They are from PBE0 with 1/ε∞ of exact exchange, in one snapshot of PET-MAD's zero-point and 300 K vibrations. The channel's edges are HSE06's at r²SCAN's lattice, with the valence edge raised as spin–orbit coupling raises r²SCAN's. The code is our DFT code, but for the channel's lattice and spin–orbit shift and the glass's ε∞, which are VASP's.", "check_against_measurements": {"summary": "This method failed its check, against internal photoemission from one group on 12 channels and photoemission from seven groups on silicon. Between channels, a change in the insulator's conduction edge over the channel's valence edge was 0.68 eV off (root mean square), where 0.5 was allowed and predicting no change gives 0.70. A change of insulator was 0.69 eV off for electrons, against 0.64, and 0.87 for holes, against 0.92. Without silica, both were about twice as far off as predicting no change. Against internal photoemission, the conduction edges of insulators other than silica lay 0.5 eV too low on silicon, on average, and 0.5 eV too high on germanium. Barriers for holes were 0.7 eV too high on average, and Al₂O₃'s and HfO₂'s on silicon 0.9 to 2.3 eV too high. Nine of the alloy channels weren't compared, SiGe among them. The channel's gap, which the barrier for electrons subtracts, is unchecked, as are the density, the permittivity and the bonds.", "properties": {}}, "caveats": ["The potential feels no long-range field, and it sets where the ions near the interface end up, and so the interface's dipole. Melting eight pairs again in r²SCAN moved their mean barriers by up to 0.7 eV, and the standard errors leave that out.", "A stack has a gap if r²SCAN gives it over 0.3 eV at its one k-point. The others are averaged in, and the mean is unsound if they are the majority.", "By our own rule, a cell is partly crystallised if its cations' strongest Bragg peak is over half a perfect crystal's. Glassy ones have 0.15 to 0.4 of it, and some lie between.", "The hybrid's gaps of these glasses can miss those of real films by about 2 eV either way. Silica's is 9.9 eV against a measured 8.9 (Afanas'ev and Stesmans, 2000)."], "this_stack": {"electron_barrier_ev": 4.333, "hole_barrier_ev": 3.193, "r2scan_gap_at_one_k_point_ev": 1.765}, "mean_of_all_stacks": {"electron_barrier_ev": 4.974, "hole_barrier_ev": 2.552, "percent_with_a_gap": 70.0}, "partly_crystallised": false, "strongest_bragg_peak_of_the_cations": 0.169, "mean_atom_of_the_channel_faces": {"bonds_to_insulator_anions": 2.625, "bonds_to_insulator_cations": 0.312, "bonds_along_the_face": 0.0, "share_with_under_four_bonds": 0.0}, "largest_force_left_ev_angstrom": 0.2, "quench_ps": 14.1, "structure_from_learned_potential": {"lattice_angstrom": [[11.81, 0.0, 0.0], [0.0, 11.81, 0.0], [0.0, 0.0, 34.663]], "sites_fractional": [["In", 0.9743, 0.989, 0.4331], ["In", 0.2623, 0.2422, 0.428], ["In", 0.0024, 0.4949, 0.4086], ["In", 0.2644, 0.7406, 0.4226], ["In", 0.5052, 0.9886, 0.424], ["In", 0.7387, 0.2486, 0.4349], ["In", 0.5366, 0.5134, 0.4335], ["In", 0.7675, 0.765, 0.4326], ["P", 0.1467, 0.3709, 0.3795], ["P", 0.3729, 0.1153, 0.3813], ["P", 0.1236, 0.8742, 0.39], ["P", 0.3885, 0.6124, 0.3833], ["P", 0.627, 0.3748, 0.3864], ["P", 0.8653, 0.1255, 0.3876], ["P", 0.6356, 0.8704, 0.3822], ["P", 0.8688, 0.6334, 0.3812], ["In", 0.9983, 0.2453, 0.3435], ["In", 0.2444, 0.995, 0.341], ["In", 0.0032, 0.7546, 0.3412], ["In", 0.2582, 0.5054, 0.3386], ["In", 0.498, 0.2495, 0.3421], ["In", 0.7509, 0.0035, 0.3413], ["In", 0.5025, 0.7511, 0.3413], ["In", 0.7473, 0.4981, 0.3406], ["P", 0.125, 0.125, 0.2981], ["P", 0.375, 0.375, 0.2981], ["P", 0.125, 0.625, 0.2981], ["P", 0.375, 0.875, 0.2981], ["P", 0.625, 0.125, 0.2981], ["P", 0.875, 0.375, 0.2981], ["P", 0.625, 0.625, 0.2981], ["P", 0.875, 0.875, 0.2981], ["In", 0.0, 0.0, 0.2555], ["In", 0.25, 0.25, 0.2555], ["In", 0.0, 0.5, 0.2555], ["In", 0.25, 0.75, 0.2555], ["In", 0.5, 0.0, 0.2555], ["In", 0.75, 0.25, 0.2555], ["In", 0.5, 0.5, 0.2555], ["In", 0.75, 0.75, 0.2555], ["P", 0.125, 0.375, 0.2129], ["P", 0.375, 0.125, 0.2129], ["P", 0.125, 0.875, 0.2129], ["P", 0.375, 0.625, 0.2129], ["P", 0.625, 0.375, 0.2129], ["P", 0.875, 0.125, 0.2129], ["P", 0.625, 0.875, 0.2129], ["P", 0.875, 0.625, 0.2129], ["In", 0.0, 0.25, 0.1704], ["In", 0.25, 0.0, 0.1704], ["In", 0.0, 0.75, 0.1704], ["In", 0.25, 0.5, 0.1704], ["In", 0.5, 0.25, 0.1704], ["In", 0.75, 0.0, 0.1704], ["In", 0.5, 0.75, 0.1704], ["In", 0.75, 0.5, 0.1704], ["P", 0.125, 0.125, 0.1278], ["P", 0.375, 0.375, 0.1278], ["P", 0.125, 0.625, 0.1278], ["P", 0.375, 0.875, 0.1278], ["P", 0.625, 0.125, 0.1278], ["P", 0.875, 0.375, 0.1278], ["P", 0.625, 0.625, 0.1278], ["P", 0.875, 0.875, 0.1278], ["In", 0.0082, 0.9991, 0.084], ["In", 0.2555, 0.2436, 0.0831], ["In", 0.0078, 0.4951, 0.0869], ["In", 0.2552, 0.7455, 0.084], ["In", 0.4941, 0.0073, 0.0854], ["In", 0.7599, 0.2403, 0.0852], ["In", 0.5047, 0.4945, 0.0849], ["In", 0.7486, 0.7525, 0.0864], ["P", 0.1345, 0.3771, 0.0432], ["P", 0.3844, 0.1264, 0.0362], ["P", 0.1474, 0.8868, 0.0413], ["P", 0.3801, 0.6156, 0.0413], ["P", 0.6387, 0.3702, 0.0449], ["P", 0.8899, 0.1252, 0.0388], ["P", 0.6225, 0.8819, 0.0459], ["P", 0.8844, 0.6292, 0.0487], ["In", 0.9968, 0.2785, 0.9984], ["In", 0.2935, 0.9737, 0.9899], ["In", 0.0122, 0.7561, 0.0075], ["In", 0.2602, 0.4892, 0.9949], ["In", 0.5342, 0.2457, 0.9965], ["In", 0.747, 0.0011, 0.0022], ["In", 0.5055, 0.7505, 0.0027], ["In", 0.7782, 0.4911, 0.0059], ["P", 0.5144, 0.7837, 0.4698], ["O", 0.7994, 0.5609, 0.8097], ["Sc", 0.6306, 0.5156, 0.6326], ["O", 0.7385, 0.9047, 0.8602], ["O", 0.8559, 0.7401, 0.8449], ["P", 0.5336, 0.5113, 0.951], ["O", 0.833, 0.6345, 0.4724], ["O", 0.6886, 0.1281, 0.6321], ["O", 0.3281, 0.2891, 0.6494], ["O", 0.908, 0.1456, 0.6101], ["O", 0.7306, 0.9762, 0.9281], ["P", 0.7977, 0.8408, 0.8245], ["O", 0.488, 0.5714, 0.5937], ["O", 0.8533, 0.8456, 0.9822], ["P", 0.5397, 0.1457, 0.7236], ["O", 0.8581, 0.5539, 0.8785], ["P", 0.0992, 0.6076, 0.6806], ["P", 0.4155, 0.023, 0.7834], ["O", 0.0, 0.8672, 0.5796], ["O", 0.048, 0.4679, 0.4687], ["O", 0.1522, 0.6092, 0.719], ["O", 0.0929, 0.2585, 0.6205], ["O", 0.629, 0.4031, 0.8465], ["O", 0.9905, 0.2757, 0.4972], ["P", 0.0785, 0.1833, 0.476], ["O", 0.8849, 0.3675, 0.4412], ["O", 0.5038, 0.4112, 0.6592], ["P", 0.3777, 0.4245, 0.7951], ["O", 0.4269, 0.5214, 0.4807], ["O", 0.1042, 0.6824, 0.5864], ["P", 0.3645, 0.5703, 0.587], ["O", 0.6813, 0.4826, 0.4724], ["Sc", 0.4078, 0.7712, 0.9141], ["P", 0.6959, 0.8773, 0.9025], ["O", 0.0998, 0.4533, 0.7733], ["O", 0.2604, 0.6982, 0.9292], ["O", 0.0702, 0.1958, 0.432], ["O", 0.4102, 0.6671, 0.8664], ["O", 0.4424, 0.068, 0.7384], ["O", 0.4141, 0.8244, 0.4438], ["O", 0.2838, 0.492, 0.605], ["O", 0.0977, 0.0474, 0.604], ["Sc", 0.1733, 0.347, 0.6602], ["O", 0.2017, 0.2662, 0.8894], ["P", 0.0125, 0.7479, 0.5577], ["O", 0.3985, 0.7612, 0.8026], ["P", 0.9126, 0.0453, 0.7976], ["O", 0.8498, 0.1615, 0.8803], ["O", 0.5179, 0.9764, 0.8005], ["O", 0.5228, 0.2017, 0.5138], ["O", 0.1007, 0.2304, 0.9535], ["O", 0.3534, 0.1208, 0.8016], ["Sc", 0.9448, 0.5089, 0.925], ["O", 0.5119, 0.2296, 0.6206], ["P", 0.4329, 0.6519, 0.8244], ["P", 0.0202, 0.154, 0.6277], ["P", 0.1693, 0.3544, 0.7594], ["O", 0.5998, 0.6286, 0.6767], ["P", 0.1441, 0.3202, 0.9239], ["O", 0.1361, 0.619, 0.9824], ["O", 0.725, 0.2496, 0.4988], ["O", 0.0938, 0.4995, 0.6584], ["O", 0.4812, 0.2911, 0.8834], ["O", 0.1895, 0.8607, 0.611], ["O", 0.908, 0.6745, 0.5667], ["O", 0.5874, 0.1487, 0.446], ["O", 0.2651, 0.6633, 0.4789], ["O", 0.4241, 0.2874, 0.4559], ["P", 0.7907, 0.7475, 0.9612], ["P", 0.7007, 0.5879, 0.7001], ["P", 0.8782, 0.198, 0.8398], ["O", 0.3331, 0.5825, 0.5417], ["Sc", 0.723, 0.1527, 0.9201], ["Sc", 0.6478, 0.498, 0.7945], ["O", 0.6746, 0.7325, 0.9776], ["O", 0.2997, 0.4019, 0.7587], ["O", 0.9807, 0.6682, 0.6791], ["O", 0.6737, 0.3179, 0.9123], ["O", 0.4967, 0.4183, 0.7812], ["P", 0.3147, 0.798, 0.7676], ["O", 0.4616, 0.4245, 0.9728], ["O", 0.5766, 0.839, 0.9028], ["O", 0.3178, 0.7026, 0.5991], ["O", 0.6806, 0.1496, 0.9762], ["O", 0.1979, 0.2192, 0.4867], ["P", 0.1391, 0.6861, 0.9421], ["O", 0.8821, 0.3162, 0.8284], ["O", 0.0681, 0.6193, 0.9138], ["P", 0.4733, 0.1715, 0.9041], ["O", 0.161, 0.2553, 0.7867], ["O", 0.0047, 0.6046, 0.8269], ["O", 0.9302, 0.8458, 0.7173], ["O", 0.2422, 0.032, 0.9359], ["O", 0.8604, 0.8857, 0.4557], ["O", 0.1792, 0.6923, 0.6544], ["P", 0.9512, 0.3899, 0.4788], ["Sc", 0.0925, 0.6222, 0.7773], ["O", 0.6566, 0.5098, 0.9625], ["O", 0.4552, 0.7219, 0.5061], ["O", 0.8672, 0.4482, 0.508], ["O", 0.7847, 0.6988, 0.7033], ["O", 0.9893, 0.1203, 0.8254], ["O", 0.8036, 0.1152, 0.8095], ["P", 0.773, 0.5426, 0.4942], ["O", 0.4489, 0.186, 0.9463], ["P", 0.6439, 0.2336, 0.6098], ["O", 0.8074, 0.1492, 0.6952], ["P", 0.1987, 0.7292, 0.6129], ["P", 0.0679, 0.9253, 0.6138], ["O", 0.1515, 0.3234, 0.717], ["O", 0.3718, 0.1152, 0.8833], ["O", 0.8643, 0.6421, 0.9611], ["P", 0.7251, 0.078, 0.6731], ["O", 0.6567, 0.1934, 0.5671], ["P", 0.6328, 0.2717, 0.5284], ["O", 0.192, 0.0465, 0.8634], ["O", 0.0548, 0.7585, 0.5187], ["O", 0.7581, 0.5005, 0.6746], ["P", 0.2758, 0.0142, 0.894], ["P", 0.7656, 0.6831, 0.5658], ["O", 0.0392, 0.3834, 0.909], ["O", 0.693, 0.3453, 0.6186], ["P", 0.453, 0.297, 0.6561], ["O", 0.0142, 0.9029, 0.6512], ["O", 0.9445, 0.6587, 0.7507], ["O", 0.3383, 0.3521, 0.8277], ["O", 0.7299, 0.8241, 0.7903], ["O", 0.3569, 0.764, 0.7298], ["O", 0.0352, 0.1201, 0.6701], ["O", 0.7339, 0.5851, 0.5345], ["O", 0.7317, 0.6278, 0.6027], ["O", 0.5355, 0.4804, 0.9056], ["O", 0.6778, 0.5502, 0.7409], ["P", 0.5895, 0.3732, 0.8855], ["O", 0.2271, 0.4023, 0.9445], ["O", 0.5873, 0.6903, 0.4503], ["Sc", 0.2425, 0.2033, 0.8361], ["O", 0.7777, 0.9639, 0.667], ["O", 0.6089, 0.2082, 0.7506], ["O", 0.4079, 0.8555, 0.9686], ["O", 0.905, 0.9247, 0.8167], ["O", 0.4086, 0.0752, 0.4701], ["O", 0.3166, 0.9327, 0.7743], ["O", 0.583, 0.886, 0.4785], ["O", 0.7332, 0.7955, 0.5529], ["O", 0.1983, 0.7568, 0.7812], ["O", 0.5537, 0.6232, 0.815], ["P", 0.4815, 0.1805, 0.4713], ["P", 0.9085, 0.7221, 0.7154], ["Sc", 0.9276, 0.0082, 0.6964], ["O", 0.6064, 0.0637, 0.6943], ["O", 0.3504, 0.5552, 0.8068], ["O", 0.0336, 0.0676, 0.487], ["O", 0.7782, 0.7785, 0.9164], ["O", 0.481, 0.6297, 0.9514], ["O", 0.4737, 0.223, 0.6931], ["O", 0.8978, 0.406, 0.9736], ["P", 0.882, 0.6033, 0.8391], ["O", 0.3373, 0.9042, 0.8874], ["P", 0.3675, 0.6184, 0.4999], ["O", 0.58, 0.1085, 0.8939], ["O", 0.6025, 0.3854, 0.5413], ["O", 0.0825, 0.7992, 0.9529], ["O", 0.9456, 0.0433, 0.7567]]}, "structure_after_r2scan": {"lattice_angstrom": [[11.81, 0.0, 0.0], [0.0, 11.81, 0.0], [0.0, 0.0, 34.663]], "sites_fractional": [["In", 0.9668, 0.9862, 0.4343], ["In", 0.2535, 0.2425, 0.428], ["In", 0.9976, 0.4972, 0.4105], ["In", 0.2558, 0.7386, 0.4229], ["In", 0.4958, 0.9887, 0.4281], ["In", 0.7356, 0.2477, 0.4332], ["In", 0.518, 0.5042, 0.435], ["In", 0.7585, 0.7613, 0.4319], ["P", 0.1418, 0.3733, 0.3805], ["P", 0.3678, 0.1134, 0.3828], ["P", 0.1184, 0.8747, 0.3906], ["P", 0.3821, 0.6109, 0.3841], ["P", 0.6219, 0.3758, 0.3864], ["P", 0.8625, 0.1232, 0.3878], ["P", 0.6268, 0.8723, 0.3844], ["P", 0.8666, 0.634, 0.3809], ["In", 0.996, 0.2441, 0.3437], ["In", 0.2424, 0.9929, 0.3412], ["In", 0.0024, 0.7537, 0.3411], ["In", 0.2552, 0.5034, 0.3384], ["In", 0.4961, 0.2473, 0.3427], ["In", 0.7472, 0.0001, 0.3419], ["In", 0.4998, 0.7491, 0.342], ["In", 0.7454, 0.4963, 0.3408], ["P", 0.125, 0.125, 0.2981], ["P", 0.375, 0.375, 0.2981], ["P", 0.125, 0.625, 0.2981], ["P", 0.375, 0.875, 0.2981], ["P", 0.625, 0.125, 0.2981], ["P", 0.875, 0.375, 0.2981], ["P", 0.625, 0.625, 0.2981], ["P", 0.875, 0.875, 0.2981], ["In", 0.0, 0.0, 0.2555], ["In", 0.25, 0.25, 0.2555], ["In", 0.0, 0.5, 0.2555], ["In", 0.25, 0.75, 0.2555], ["In", 0.5, 0.0, 0.2555], ["In", 0.75, 0.25, 0.2555], ["In", 0.5, 0.5, 0.2555], ["In", 0.75, 0.75, 0.2555], ["P", 0.125, 0.375, 0.2129], ["P", 0.375, 0.125, 0.2129], ["P", 0.125, 0.875, 0.2129], ["P", 0.375, 0.625, 0.2129], ["P", 0.625, 0.375, 0.2129], ["P", 0.875, 0.125, 0.2129], ["P", 0.625, 0.875, 0.2129], ["P", 0.875, 0.625, 0.2129], ["In", 0.0, 0.25, 0.1704], ["In", 0.25, 0.0, 0.1704], ["In", 0.0, 0.75, 0.1704], ["In", 0.25, 0.5, 0.1704], ["In", 0.5, 0.25, 0.1704], ["In", 0.75, 0.0, 0.1704], ["In", 0.5, 0.75, 0.1704], ["In", 0.75, 0.5, 0.1704], ["P", 0.125, 0.125, 0.1278], ["P", 0.375, 0.375, 0.1278], ["P", 0.125, 0.625, 0.1278], ["P", 0.375, 0.875, 0.1278], ["P", 0.625, 0.125, 0.1278], ["P", 0.875, 0.375, 0.1278], ["P", 0.625, 0.625, 0.1278], ["P", 0.875, 0.875, 0.1278], ["In", 0.0038, 0.003, 0.0838], ["In", 0.2516, 0.2473, 0.0826], ["In", 0.0053, 0.4978, 0.0851], ["In", 0.2523, 0.7476, 0.0836], ["In", 0.4923, 0.0066, 0.086], ["In", 0.7536, 0.2456, 0.0847], ["In", 0.4968, 0.5012, 0.0833], ["In", 0.7461, 0.7537, 0.0863], ["P", 0.1271, 0.375, 0.0395], ["P", 0.3736, 0.1187, 0.0371], ["P", 0.1371, 0.8865, 0.0406], ["P", 0.3666, 0.6175, 0.0395], ["P", 0.6264, 0.368, 0.0427], ["P", 0.8836, 0.1296, 0.0383], ["P", 0.6146, 0.8786, 0.0457], ["P", 0.8777, 0.6306, 0.0462], ["In", 0.98, 0.2843, 0.9948], ["In", 0.2729, 0.9766, 0.9881], ["In", 0.9994, 0.7618, 0.0049], ["In", 0.2411, 0.4874, 0.9885], ["In", 0.5273, 0.2246, 0.9983], ["In", 0.7421, 0.0001, 0.005], ["In", 0.4837, 0.7612, 0.0005], ["In", 0.7585, 0.4984, 0.0044], ["P", 0.4995, 0.7794, 0.4717], ["O", 0.7808, 0.5671, 0.8078], ["Sc", 0.6108, 0.4776, 0.6339], ["O", 0.704, 0.8755, 0.85], ["O", 0.864, 0.7478, 0.8349], ["P", 0.4968, 0.5305, 0.9511], ["O", 0.812, 0.623, 0.4691], ["O", 0.6492, 0.0863, 0.628], ["O", 0.3014, 0.2679, 0.6328], ["O", 0.8726, 0.1522, 0.6071], ["O", 0.7175, 0.983, 0.9121], ["P", 0.7858, 0.8374, 0.8162], ["O", 0.4561, 0.5536, 0.5974], ["O", 0.835, 0.8501, 0.9781], ["P", 0.4904, 0.1181, 0.7145], ["O", 0.8375, 0.5736, 0.8762], ["P", 0.0656, 0.6008, 0.6768], ["P", 0.3918, 0.0065, 0.7818], ["O", 0.9784, 0.862, 0.5707], ["O", 0.0364, 0.4711, 0.471], ["O", 0.124, 0.6023, 0.7142], ["O", 0.0622, 0.2505, 0.6214], ["O", 0.6175, 0.3964, 0.8538], ["O", 0.9817, 0.2776, 0.498], ["P", 0.0695, 0.1855, 0.4766], ["O", 0.8769, 0.3689, 0.4418], ["O", 0.4784, 0.3699, 0.6565], ["P", 0.3692, 0.4082, 0.7946], ["O", 0.4108, 0.5161, 0.4837], ["O", 0.0827, 0.6784, 0.5808], ["P", 0.3348, 0.5622, 0.5886], ["O", 0.6623, 0.4701, 0.474], ["Sc", 0.3871, 0.7818, 0.9077], ["P", 0.6754, 0.8744, 0.8943], ["O", 0.0972, 0.4373, 0.7662], ["O", 0.2359, 0.7118, 0.9197], ["O", 0.0608, 0.1994, 0.4328], ["O", 0.3924, 0.6911, 0.8552], ["O", 0.3972, 0.0474, 0.7351], ["O", 0.4004, 0.8256, 0.4458], ["O", 0.2482, 0.4854, 0.6052], ["O", 0.0578, 0.043, 0.6], ["Sc", 0.1632, 0.3562, 0.6482], ["O", 0.155, 0.2727, 0.8803], ["P", 0.9803, 0.7346, 0.5543], ["O", 0.4034, 0.7252, 0.7828], ["P", 0.8654, 0.0542, 0.7893], ["O", 0.7727, 0.1939, 0.8642], ["O", 0.5034, 0.9682, 0.7941], ["O", 0.5199, 0.2298, 0.5119], ["O", 0.0547, 0.2287, 0.9443], ["O", 0.3315, 0.1013, 0.8023], ["Sc", 0.9191, 0.5167, 0.9227], ["O", 0.489, 0.2039, 0.6106], ["P", 0.4279, 0.6422, 0.8172], ["P", 0.9829, 0.1497, 0.6261], ["P", 0.1731, 0.3451, 0.7501], ["O", 0.5732, 0.5853, 0.6791], ["P", 0.0976, 0.3218, 0.9155], ["O", 0.1337, 0.6295, 0.9784], ["O", 0.7287, 0.2389, 0.4984], ["O", 0.0627, 0.4965, 0.6528], ["O", 0.4498, 0.308, 0.8888], ["O", 0.1583, 0.8592, 0.6074], ["O", 0.8795, 0.6681, 0.5713], ["O", 0.5814, 0.1543, 0.4459], ["O", 0.2493, 0.6591, 0.4794], ["O", 0.4181, 0.2958, 0.453], ["P", 0.766, 0.7555, 0.9572], ["P", 0.6791, 0.5527, 0.7016], ["P", 0.7962, 0.2135, 0.8224], ["O", 0.3102, 0.5789, 0.5431], ["Sc", 0.6942, 0.1517, 0.9158], ["Sc", 0.6478, 0.4649, 0.7975], ["O", 0.6482, 0.7528, 0.9724], ["O", 0.3018, 0.3926, 0.7553], ["O", 0.9439, 0.6527, 0.6774], ["O", 0.6365, 0.3202, 0.9224], ["O", 0.4913, 0.392, 0.7863], ["P", 0.2947, 0.7828, 0.762], ["O", 0.4098, 0.4475, 0.9672], ["O", 0.5555, 0.8426, 0.8995], ["O", 0.2896, 0.6948, 0.6009], ["O", 0.665, 0.1315, 0.9733], ["O", 0.1892, 0.2207, 0.4871], ["P", 0.122, 0.6932, 0.9379], ["O", 0.778, 0.3244, 0.8042], ["O", 0.0452, 0.6219, 0.9127], ["P", 0.4381, 0.1851, 0.9069], ["O", 0.1593, 0.2388, 0.774], ["O", 0.9902, 0.5852, 0.8241], ["O", 0.8946, 0.8278, 0.7145], ["O", 0.2103, 0.0344, 0.935], ["O", 0.8531, 0.8808, 0.4556], ["O", 0.1362, 0.6953, 0.6513], ["P", 0.9402, 0.3916, 0.48], ["Sc", 0.0762, 0.6028, 0.7737], ["O", 0.6082, 0.526, 0.9719], ["O", 0.4372, 0.7179, 0.5077], ["O", 0.8523, 0.4475, 0.5086], ["O", 0.7531, 0.6704, 0.7056], ["O", 0.9223, 0.1556, 0.813], ["O", 0.7437, 0.1089, 0.7959], ["P", 0.7543, 0.5362, 0.4937], ["O", 0.4178, 0.1932, 0.9497], ["P", 0.6244, 0.2004, 0.607], ["O", 0.7602, 0.113, 0.6911], ["P", 0.1678, 0.7278, 0.6104], ["P", 0.0325, 0.9195, 0.6077], ["O", 0.1653, 0.3298, 0.7063], ["O", 0.3339, 0.1367, 0.8856], ["O", 0.8294, 0.6434, 0.9589], ["P", 0.6802, 0.0371, 0.6699], ["O", 0.6495, 0.1711, 0.5639], ["P", 0.642, 0.2664, 0.529], ["O", 0.1634, 0.0494, 0.8622], ["O", 0.0062, 0.7286, 0.5137], ["O", 0.741, 0.4724, 0.6745], ["P", 0.2483, 0.0246, 0.8933], ["P", 0.7372, 0.6662, 0.5697], ["O", 0.9911, 0.384, 0.9007], ["O", 0.6743, 0.3045, 0.6229], ["P", 0.4215, 0.2622, 0.6459], ["O", 0.9707, 0.8879, 0.643], ["O", 0.9242, 0.6454, 0.7498], ["O", 0.3146, 0.3362, 0.8248], ["O", 0.731, 0.8188, 0.7795], ["O", 0.3073, 0.7815, 0.7202], ["O", 0.992, 0.1028, 0.6669], ["O", 0.7127, 0.5898, 0.5318], ["O", 0.7076, 0.5889, 0.6022], ["O", 0.5218, 0.4965, 0.907], ["O", 0.6627, 0.5102, 0.7419], ["P", 0.5655, 0.379, 0.8919], ["O", 0.1746, 0.4032, 0.9388], ["O", 0.5692, 0.686, 0.4517], ["Sc", 0.2138, 0.1971, 0.83], ["O", 0.7359, 0.9249, 0.664], ["O", 0.5575, 0.1986, 0.736], ["O", 0.3875, 0.8643, 0.9654], ["O", 0.8736, 0.9451, 0.815], ["O", 0.4045, 0.0879, 0.4734], ["O", 0.2974, 0.9092, 0.7792], ["O", 0.5683, 0.8811, 0.4816], ["O", 0.6955, 0.7807, 0.5645], ["O", 0.1907, 0.7282, 0.7807], ["O", 0.5478, 0.6031, 0.8144], ["P", 0.4775, 0.1928, 0.4709], ["P", 0.8768, 0.7033, 0.715], ["Sc", 0.8885, 0.9849, 0.691], ["O", 0.5613, 0.0243, 0.6905], ["O", 0.3444, 0.5367, 0.8071], ["O", 0.025, 0.0694, 0.4873], ["O", 0.7591, 0.782, 0.9119], ["O", 0.4512, 0.6504, 0.9473], ["O", 0.4194, 0.1711, 0.6793], ["O", 0.8799, 0.4159, 0.9723], ["P", 0.8689, 0.6068, 0.8355], ["O", 0.3228, 0.9239, 0.8857], ["P", 0.3499, 0.6144, 0.5015], ["O", 0.5414, 0.1184, 0.8955], ["O", 0.6329, 0.377, 0.5477], ["O", 0.0623, 0.8037, 0.9501], ["O", 0.9077, 0.0375, 0.75]]}, "definitions": "The barrier for holes is the channel's valence edge less the insulator's, and that for electrons is the insulator's conduction edge less the channel's. By our own rule, the glass's valence edge passes over one filled level for every 20 anions, which in oxides usually puts it 0.2 to 0.7 eV under the highest, and with nitrogen can put it further. Its conduction edge passes over up to as many empty levels that are spread over fewer than ten atoms.", "run_times": ["r²SCAN and HSE06 on the channel's crystal in our DFT code (8 atoms): 28 s on 16 vCPUs (AMD EPYC).", "melt, quench and vibrations of the glass with PET-MAD, 6 runs (112 atoms): 2,142 to 3,061 s each on 4 vCPUs (AMD EPYC).", "r²SCAN relaxation of the glass in our DFT code, 5 runs (112 atoms): 196 to 743 s each on 16 vCPUs (AMD EPYC, Intel Xeon).", "levels of the glass in our DFT code, once with HSE06 and twice with dielectric-dependent PBE0, 5 runs (112 atoms): 290 to 446 s each on 16 vCPUs (AMD EPYC, Intel Xeon).", "r²SCAN relaxation of the glass in our DFT code, with no result: 1,686 s on 16 vCPUs (Intel Xeon).", "melt and quench of the insulator on the channel with PET-MAD, 10 runs (252 atoms): 598 to 1,652 s each on 16 vCPUs (AMD EPYC, Intel Xeon).", "r²SCAN relaxation of the stack in our DFT code, 10 runs (252 atoms): 284 to 575 s each on 16 vCPUs (AMD EPYC, Intel Xeon)."]}